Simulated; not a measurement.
{"formula": "GdAmV2O8", "space_group": "I-4m2", "property": "magnetic ground state among collinear orders", "method": {"name": "r²SCAN", "program": "dft", "known_error": "On compounds of Ce, Yb and the actinides in our tests, it told rightly whether a magnet has a net moment or is an antiferromagnet in 29 of 41, and gave moments to 30 of 43 that have no magnetic order."}, "notes": ["The moments are spins alone, and a site's is that within a sphere whose radius is about 0.4 of its atom's shortest bond.", "The values with spin–orbit coupling rest on a further run, with no atom moved and the spins started along c. All the others leave it out.", "Nearly all the compounds of Am from which the hull is built are copies of like elements' compounds, so a missing competing phase is likelier than usual.", "A partly filled 5f shell has several states in r²SCAN, and a calculation can end in one that is up to 0.1 eV per atom above the lowest, with another gap and another ranking of the magnetic orders. In our tests against measurement, r²SCAN bound trivalent americium too weakly, by about 0.8 eV for each Am atom, and tetravalent by 0.4. So it can make americium divalent where it really isn't.", "The moments on americium are the spins alone, without the orbital moment. In trivalent americium, the usual kind, the orbital moment cancels the spin, so americium may really have no moment.", "The fillings of the 5f orbitals in these states weren't compared, so some of the difference between them may not be a coupling of the spins.", "r²SCAN puts the filled 5f levels of americium too high and the empty ones too low, so the real gap may be much wider than r²SCAN's, as it was by 1.5 to 2 eV in our tests of three dioxides.", "The ground state's two gaps alone don't show whether spin–orbit coupling has inverted the bands.", "With spin–orbit coupling a gap in r²SCAN is usually too narrow, unless the bands are inverted, so it needn't be nearer the real one than the gap without."], "caution": "Some of these results are doubtful; see the notes after them.", "structure": {"cell": {"a": 7.257, "c": 6.378}, "sites": [["Gd", "2a", 0, 0, 0], ["Am", "2c", 0, 0.5, 0.25], ["V", "2b", 0, 0, 0.5], ["V", "2d", 0, 0.5, 0.75], ["O", "8i", 0.1804, 0, 0.6729], ["O", "8i", 0.3169, 0, 0.0812]], "relaxed_in": "r²SCAN", "starting_structure": "a guess, made by putting other elements into another crystal's structure, with its cell estimated from like compounds, by learned potentials and a fit to DFT's volumes"}, "values": {"magnetic_order": "antiferromagnetic", "kind_of_order_is_decided_in_this_method": true, "net_moment_μB_per_formula_unit": 0.0, "site_moments_μB": {"Gd": [6.88, -6.88], "Am": [5.41, -5.41]}, "with_spin_orbit": {"sizes_of_spin_moments_μB": {"Gd": 6.85, "Am": 5.21}}, "without_it_on_the_same_k_points": {"sizes_of_spin_moments_μB": {"Gd": 6.88, "Am": 5.41}}, "list_of_orders_from_another_structure_or_filling": [{"order": "the ground state's order (spins opposed in half of the Am–Am pairs at 6.04 Å, none at 6.38 Å and half of the Am–Gd pairs at 3.96 Å)", "energy_meV_per_magnetic_atom": -82}, {"order": "spins opposed in half of the Am–Am pairs at 6.04 Å, all at 6.38 Å and 3/4 of the Am–Gd pairs at 3.96 Å", "energy_meV_per_magnetic_atom": -57}, {"order": "spins opposed in all of the Am–Am pairs at 6.04 Å, none at 6.38 Å and half of the Am–Gd pairs at 3.96 Å", "energy_meV_per_magnetic_atom": -56}, {"order": "Am opposed to Gd (spins opposed in none of the Am–Am pairs at 6.04 Å, none at 6.38 Å and all of the Am–Gd pairs at 3.96 Å)", "energy_meV_per_magnetic_atom": -5.8}, {"order": "parallel spins", "energy_meV_per_magnetic_atom": 0}]}, "ground_state": {"method": "r²SCAN", "program": "dft", "energy_above_hull_meV_per_atom": 1}, "notes_on_the_results": {"notes": ["By their coarse meshes of k-points, the list's energies can be several meV off.", "The runs in the list of orders had another structure, spin state or filling of the orbitals than the ground state, so their energies don't measure the coupling of its spins.", "Am spins are opposed in half of the Am–Am pairs at 6.04 Å and in none at 6.38 Å. Gd spins are opposed in half of the Gd–Gd pairs at 6.04 Å and in none at 6.38 Å. The spins form (110) layers 2.6 Å apart, two up and two down.", "This is the lowest state found from 17 collinear starts. The list's distances and energies, per Gd or Am atom, are from rougher runs with fewer k-points, on the structure to which parallel spins first relaxed. With the full k-points, and relaxed only where that promised a gain, this state lies 61 meV per Gd or Am atom below parallel spins. Relaxing this order promised next to no gain, so its structure is the one to which the parallel start relaxed. The list leaves out further states, from −55 up. In the list, the states at −5.8 and 0 are metals.", "Parallel spins gain 21 meV per Gd or Am atom on leaving the crystal's symmetry, under which the electrons share a degenerate level's orbitals equally. That comes from filling some of those orbitals rather than others, together with the distortion, and mostly from the filling if the atoms hardly move. The comparison of the orders allows for it."]}}